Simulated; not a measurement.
{"material": "amorphous Hf₀.₇Zr₀.₃O₁.₄₅N₀.₃₆ on GaN", "family": "amorphous insulators on GaN and silicon carbide", "design": {"channel": "GaN", "host": "Hf", "guest": "Zr", "share": 0.3, "nitrogen": 0.2}, "what": "one periodic stack of amorphous Hf₀.₇Zr₀.₃O₁.₄₅N₀.₃₆ and GaN(0001), with two interfaces", "formula": "Ga120Hf28Zr12H18N136O65", "method": "Quenched from the melt with the learned potential PET-MAD, and partly relaxed in r²SCAN with the channel's inner planes held. The barriers use this stack's line-up, HSE06 edges for the channel, and dielectric-dependent PBE0 edges for the vibrating glass. The channel is two mirrored halves, whose backs are capped with hydrogen and face each other across a gap.", "check_against_measurements": {"summary": "Barriers for holes were compared with 18 photoemission values from three groups, mostly of simple oxides on GaN. A change of insulator within one group's values was 0.63 eV off, against 1.03 eV for predicting no change, but among the metal oxides alone it was hardly better than predicting no change. Barriers for electrons failed the same check (1.6 eV off, no better than no change), and oxynitrides, the interface's own dipole and the other properties are unchecked.", "properties": {"barrier for holes": {"bar": "missed, with an error in a change of 0.63 eV, where 0.5 was allowed and predicting no change gives 1.03", "least_change_taken_as_resolved": "0.65 eV"}}, "failed": {"barrier for electrons": "an error in a change of 1.63 eV, against a bar of 0.50 and 1.60 for predicting no change"}}, "known_limit": "Against 12 measured cases on GaN and SiC, ten of this method's conduction edges were within about 0.8 eV, as often high as low. MgO's was about 3 eV too low, and that of an oxide of Al and Ti 1.5 eV too high. So a change in the barrier for electrons between insulators was no better than predicting none.", "caveats": ["By our own rule, a cell is partly crystallised if its cations' strongest Bragg peak is over half a perfect crystal's. Glassy ones have 0.15 to 0.4 of it, and some lie between.", "The hybrid's gaps of these glasses can miss those of real films by about 2 eV either way. Silica's is 9.9 eV against a measured 8.9 (Afanas'ev and Stesmans, 2000), and MgO's barriers on GaN are 2.3 eV for holes and 0.1 for electrons, against a measured 1.2 and 2.8 (Supardan and colleagues, 2019)."], "against_photoemission": "This very pair wasn't compared. In the check's HfO₂ on GaN, the barrier for holes is 0.31 eV above the median of 2 series of measurements (whose values span 1.3 eV). Nitrogen moves the valence edge, and this design may miss by another amount.", "quench_ps": 13.8, "partly_crystallised": false, "strongest_bragg_peak_of_the_cations": 0.421, "barriers_ev": {"electrons": 1.42, "holes": -0.111}, "r2scan_gap_at_one_k_point_ev": 1.871, "largest_force_left_ev_angstrom": 0.046, "structure_from_learned_potential": {"lattice_angstrom": [[9.567, 5.524, 0.0], [-9.567, 5.524, 0.0], [0.0, 0.0, 46.944]], "sites_fractional": [["Ga", 0.9974, 0.5023, 0.5976], ["Ga", 0.1668, 0.838, 0.5975], ["Ga", 0.9969, 0.9992, 0.5986], ["Ga", 0.1657, 0.3318, 0.5982], ["Ga", 0.3313, 0.6675, 0.5985], ["Ga", 0.3299, 0.1689, 0.5988], ["Ga", 0.4982, 0.5014, 0.599], ["Ga", 0.6634, 0.8355, 0.5959], ["Ga", 0.4972, 0.9987, 0.5938], ["Ga", 0.6647, 0.3344, 0.5978], ["Ga", 0.8297, 0.6685, 0.5973], ["Ga", 0.8324, 0.1676, 0.5962], ["N", 0.1657, 0.6691, 0.5845], ["N", 0.3314, 0.0042, 0.5835], ["N", 0.1637, 0.1667, 0.5846], ["N", 0.3296, 0.4997, 0.5849], ["N", 0.4947, 0.8297, 0.583], ["N", 0.4961, 0.3332, 0.5845], ["N", 0.6623, 0.6676, 0.5835], ["N", 0.8328, 0.0019, 0.5833], ["N", 0.6662, 0.1686, 0.5835], ["N", 0.8322, 0.5019, 0.584], ["N", 0.9989, 0.8337, 0.5842], ["N", 0.0007, 0.3353, 0.5848], ["Ga", 0.1669, 0.6672, 0.5427], ["Ga", 0.3323, 0.0009, 0.542], ["Ga", 0.1664, 0.1666, 0.5427], ["Ga", 0.3332, 0.5, 0.5429], ["Ga", 0.4991, 0.8318, 0.5416], ["Ga", 0.4992, 0.3332, 0.5428], ["Ga", 0.6658, 0.6662, 0.5423], ["Ga", 0.8338, 0.0002, 0.5421], ["Ga", 0.6672, 0.1678, 0.5419], ["Ga", 0.8333, 0.5004, 0.5424], ["Ga", 0.9998, 0.8333, 0.5426], ["Ga", 0.0008, 0.3339, 0.5425], ["N", 0.0, 0.5, 0.5287], ["N", 0.1667, 0.8333, 0.5287], ["N", 0.0, 0.0, 0.5287], ["N", 0.1667, 0.3333, 0.5287], ["N", 0.3333, 0.6667, 0.5287], ["N", 0.3333, 0.1667, 0.5287], ["N", 0.5, 0.5, 0.5287], ["N", 0.6667, 0.8333, 0.5287], ["N", 0.5, 0.0, 0.5287], ["N", 0.6667, 0.3333, 0.5287], ["N", 0.8333, 0.6667, 0.5287], ["N", 0.8333, 0.1667, 0.5287], ["Ga", 0.0, 0.5, 0.487], ["Ga", 0.1667, 0.8333, 0.487], ["Ga", 0.0, 0.0, 0.487], ["Ga", 0.1667, 0.3333, 0.487], ["Ga", 0.3333, 0.6667, 0.487], ["Ga", 0.3333, 0.1667, 0.487], ["Ga", 0.5, 0.5, 0.487], ["Ga", 0.6667, 0.8333, 0.487], ["Ga", 0.5, 0.0, 0.487], ["Ga", 0.6667, 0.3333, 0.487], ["Ga", 0.8333, 0.6667, 0.487], ["Ga", 0.8333, 0.1667, 0.487], ["N", 0.1667, 0.6667, 0.4734], ["N", 0.3333, 1.0, 0.4734], ["N", 0.1667, 0.1667, 0.4734], ["N", 0.3333, 0.5, 0.4734], ["N", 0.5, 0.8333, 0.4734], ["N", 0.5, 0.3333, 0.4734], ["N", 0.6667, 0.6667, 0.4734], ["N", 0.8333, 1.0, 0.4734], ["N", 0.6667, 0.1667, 0.4734], ["N", 0.8333, 0.5, 0.4734], ["N", 0.0, 0.8333, 0.4734], ["N", 1.0, 0.3333, 0.4734], ["Ga", 0.1667, 0.6667, 0.4317], ["Ga", 0.3333, 1.0, 0.4317], ["Ga", 0.1667, 0.1667, 0.4317], ["Ga", 0.3333, 0.5, 0.4317], ["Ga", 0.5, 0.8333, 0.4317], ["Ga", 0.5, 0.3333, 0.4317], ["Ga", 0.6667, 0.6667, 0.4317], ["Ga", 0.8333, 1.0, 0.4317], ["Ga", 0.6667, 0.1667, 0.4317], ["Ga", 0.8333, 0.5, 0.4317], ["Ga", 0.0, 0.8333, 0.4317], ["Ga", 1.0, 0.3333, 0.4317], ["N", 0.0, 0.5, 0.4181], ["N", 0.1667, 0.8333, 0.4181], ["N", 0.0, 0.0, 0.4181], ["N", 0.1667, 0.3333, 0.4181], ["N", 0.3333, 0.6667, 0.4181], ["N", 0.3333, 0.1667, 0.4181], ["N", 0.5, 0.5, 0.4181], ["N", 0.6667, 0.8333, 0.4181], ["N", 0.5, 0.0, 0.4181], ["N", 0.6667, 0.3333, 0.4181], ["N", 0.8333, 0.6667, 0.4181], ["N", 0.8333, 0.1667, 0.4181], ["Ga", 0.0, 0.5, 0.3764], ["Ga", 0.1667, 0.8333, 0.3764], ["Ga", 0.0, 0.0, 0.3764], ["Ga", 0.1667, 0.3333, 0.3764], ["Ga", 0.3333, 0.6667, 0.3764], ["Ga", 0.3333, 0.1667, 0.3764], ["Ga", 0.5, 0.5, 0.3764], ["Ga", 0.6667, 0.8333, 0.3764], ["Ga", 0.5, 0.0, 0.3764], ["Ga", 0.6667, 0.3333, 0.3764], ["Ga", 0.8333, 0.6667, 0.3764], ["Ga", 0.8333, 0.1667, 0.3764], ["N", 0.1667, 0.6667, 0.3627], ["N", 0.3333, 1.0, 0.3627], ["N", 0.1667, 0.1667, 0.3627], ["N", 0.3333, 0.5, 0.3627], ["N", 0.5, 0.8333, 0.3627], ["N", 0.5, 0.3333, 0.3627], ["N", 0.6667, 0.6667, 0.3627], ["N", 0.8333, 1.0, 0.3627], ["N", 0.6667, 0.1667, 0.3627], ["N", 0.8333, 0.5, 0.3627], ["N", 0.0, 0.8333, 0.3627], ["N", 1.0, 0.3333, 0.3627], ["H", 0.3333, 1.0, 0.341], ["H", 0.1667, 0.1667, 0.341], ["H", 0.3333, 0.5, 0.341], ["H", 0.5, 0.8333, 0.341], ["H", 0.6667, 0.6667, 0.341], ["H", 0.6667, 0.1667, 0.341], ["H", 0.8333, 0.5, 0.341], ["H", 0.0, 0.8333, 0.341], ["H", 1.0, 0.3333, 0.341], ["Ga", 0.0021, 0.5035, 0.9994], ["Ga", 0.1649, 0.8349, 0.9996], ["Ga", 0.9986, 0.0023, 0.9991], ["Ga", 0.1669, 0.3351, 0.9996], ["Ga", 0.3306, 0.667, 1.0], ["Ga", 0.3329, 0.1707, 0.0011], ["Ga", 0.4995, 0.5052, 0.9991], ["Ga", 0.6673, 0.8385, 0.0], ["Ga", 0.5003, 0.9981, 0.0039], ["Ga", 0.6656, 0.3345, 0.0075], ["Ga", 0.835, 0.6736, 0.9991], ["Ga", 0.8341, 0.1684, 0.0003], ["N", 0.1661, 0.6697, 0.0137], ["N", 0.3325, 0.0021, 0.014], ["N", 0.1649, 0.1686, 0.0134], ["N", 0.3326, 0.5009, 0.0138], ["N", 0.4987, 0.83, 0.0146], ["N", 0.5008, 0.3395, 0.0141], ["N", 0.6671, 0.6698, 0.0126], ["N", 0.8322, 0.002, 0.0141], ["N", 0.6666, 0.1685, 0.0151], ["N", 0.8339, 0.5037, 0.0125], ["N", 0.0006, 0.8364, 0.0137], ["N", 0.0004, 0.3364, 0.013], ["Ga", 0.1674, 0.6677, 0.0552], ["Ga", 0.3322, 0.9997, 0.0556], ["Ga", 0.1654, 0.1666, 0.0551], ["Ga", 0.333, 0.5, 0.0552], ["Ga", 0.4999, 0.8315, 0.0559], ["Ga", 0.4984, 0.3344, 0.0563], ["Ga", 0.6668, 0.6672, 0.0548], ["Ga", 0.8334, 0.9998, 0.0553], ["Ga", 0.6673, 0.1657, 0.0568], ["Ga", 0.8358, 0.5028, 0.0557], ["Ga", 0.0006, 0.8344, 0.0551], ["Ga", 0.0006, 0.3338, 0.055], ["N", 0.0, 0.5, 0.069], ["N", 0.1667, 0.8333, 0.069], ["N", 0.0, 0.0, 0.069], ["N", 0.1667, 0.3333, 0.069], ["N", 0.3333, 0.6667, 0.069], ["N", 0.3333, 0.1667, 0.069], ["N", 0.5, 0.5, 0.069], ["N", 0.6667, 0.8333, 0.069], ["N", 0.5, 0.0, 0.069], ["N", 0.6667, 0.3333, 0.069], ["N", 0.8333, 0.6667, 0.069], ["N", 0.8333, 0.1667, 0.069], ["Ga", 0.0, 0.5, 0.1106], ["Ga", 0.1667, 0.8333, 0.1106], ["Ga", 0.0, 0.0, 0.1106], ["Ga", 0.1667, 0.3333, 0.1106], ["Ga", 0.3333, 0.6667, 0.1106], ["Ga", 0.3333, 0.1667, 0.1106], ["Ga", 0.5, 0.5, 0.1106], ["Ga", 0.6667, 0.8333, 0.1106], ["Ga", 0.5, 0.0, 0.1106], ["Ga", 0.6667, 0.3333, 0.1106], ["Ga", 0.8333, 0.6667, 0.1106], ["Ga", 0.8333, 0.1667, 0.1106], ["N", 0.1667, 0.6667, 0.1243], ["N", 0.3333, 1.0, 0.1243], ["N", 0.1667, 0.1667, 0.1243], ["N", 0.3333, 0.5, 0.1243], ["N", 0.5, 0.8333, 0.1243], ["N", 0.5, 0.3333, 0.1243], ["N", 0.6667, 0.6667, 0.1243], ["N", 0.8333, 1.0, 0.1243], ["N", 0.6667, 0.1667, 0.1243], ["N", 0.8333, 0.5, 0.1243], ["N", 0.0, 0.8333, 0.1243], ["N", 1.0, 0.3333, 0.1243], ["Ga", 0.1667, 0.6667, 0.166], ["Ga", 0.3333, 1.0, 0.166], ["Ga", 0.1667, 0.1667, 0.166], ["Ga", 0.3333, 0.5, 0.166], ["Ga", 0.5, 0.8333, 0.166], ["Ga", 0.5, 0.3333, 0.166], ["Ga", 0.6667, 0.6667, 0.166], ["Ga", 0.8333, 1.0, 0.166], ["Ga", 0.6667, 0.1667, 0.166], ["Ga", 0.8333, 0.5, 0.166], ["Ga", 0.0, 0.8333, 0.166], ["Ga", 1.0, 0.3333, 0.166], ["N", 0.0, 0.5, 0.1796], ["N", 0.1667, 0.8333, 0.1796], ["N", 0.0, 0.0, 0.1796], ["N", 0.1667, 0.3333, 0.1796], ["N", 0.3333, 0.6667, 0.1796], ["N", 0.3333, 0.1667, 0.1796], ["N", 0.5, 0.5, 0.1796], ["N", 0.6667, 0.8333, 0.1796], ["N", 0.5, 0.0, 0.1796], ["N", 0.6667, 0.3333, 0.1796], ["N", 0.8333, 0.6667, 0.1796], ["N", 0.8333, 0.1667, 0.1796], ["Ga", 0.0, 0.5, 0.2213], ["Ga", 0.1667, 0.8333, 0.2213], ["Ga", 0.0, 0.0, 0.2213], ["Ga", 0.1667, 0.3333, 0.2213], ["Ga", 0.3333, 0.6667, 0.2213], ["Ga", 0.3333, 0.1667, 0.2213], ["Ga", 0.5, 0.5, 0.2213], ["Ga", 0.6667, 0.8333, 0.2213], ["Ga", 0.5, 0.0, 0.2213], ["Ga", 0.6667, 0.3333, 0.2213], ["Ga", 0.8333, 0.6667, 0.2213], ["Ga", 0.8333, 0.1667, 0.2213], ["N", 0.1667, 0.6667, 0.2349], ["N", 0.3333, 1.0, 0.2349], ["N", 0.1667, 0.1667, 0.2349], ["N", 0.3333, 0.5, 0.2349], ["N", 0.5, 0.8333, 0.2349], ["N", 0.5, 0.3333, 0.2349], ["N", 0.6667, 0.6667, 0.2349], ["N", 0.8333, 1.0, 0.2349], ["N", 0.6667, 0.1667, 0.2349], ["N", 0.8333, 0.5, 0.2349], ["N", 0.0, 0.8333, 0.2349], ["N", 1.0, 0.3333, 0.2349], ["H", 0.3333, 1.0, 0.2567], ["H", 0.1667, 0.1667, 0.2567], ["H", 0.3333, 0.5, 0.2567], ["H", 0.5, 0.8333, 0.2567], ["H", 0.6667, 0.6667, 0.2567], ["H", 0.6667, 0.1667, 0.2567], ["H", 0.8333, 0.5, 0.2567], ["H", 0.0, 0.8333, 0.2567], ["H", 1.0, 0.3333, 0.2567], ["N", 0.9895, 0.991, 0.6384], ["O", 0.0321, 0.1977, 0.6885], ["O", 0.6497, 0.7069, 0.9089], ["O", 0.7004, 0.6034, 0.74], ["O", 0.8226, 0.4942, 0.9169], ["O", 0.1782, 0.1819, 0.9068], ["Hf", 0.9919, 0.3351, 0.663], ["O", 0.3074, 0.9911, 0.9039], ["N", 0.1082, 0.5018, 0.7542], ["O", 0.9715, 0.9929, 0.961], ["Hf", 0.1232, 0.6717, 0.7777], ["N", 0.797, 0.7292, 0.7959], ["Hf", 0.9562, 0.8275, 0.8636], ["O", 0.1796, 0.9876, 0.7498], ["O", 0.0221, 0.2299, 0.7502], ["Hf", 0.2229, 0.8787, 0.7182], ["Hf", 0.1648, 0.6796, 0.6616], ["O", 0.4967, 0.9891, 0.633], ["Hf", 0.9959, 0.1729, 0.8945], ["Hf", 0.2294, 0.4059, 0.7591], ["Hf", 0.9786, 0.6643, 0.9321], ["O", 0.7144, 0.284, 0.8649], ["O", 0.8186, 0.8844, 0.8535], ["O", 0.3999, 0.4672, 0.6973], ["O", 0.9652, 0.0356, 0.8028], ["O", 0.6687, 0.3528, 0.6363], ["O", 0.8272, 0.3969, 0.7416], ["N", 0.148, 0.5065, 0.6853], ["O", 0.7536, 0.1347, 0.739], ["Hf", 0.51, 0.4422, 0.7284], ["O", 0.9532, 0.5123, 0.7974], ["N", 0.9658, 0.8117, 0.9061], ["N", 0.4898, 0.5001, 0.6392], ["O", 0.3096, 0.7933, 0.7988], ["O", 0.9727, 0.9358, 0.6943], ["O", 0.1443, 0.0061, 0.8533], ["Zr", 0.433, 0.4881, 0.8762], ["Hf", 0.8186, 0.567, 0.8126], ["Hf", 0.3133, 0.154, 0.8776], ["O", 0.2512, 0.0443, 0.6907], ["N", 0.3539, 0.1869, 0.9612], ["O", 0.0813, 0.8115, 0.8062], ["Hf", 0.6676, 0.0339, 0.6583], ["O", 0.496, 0.9803, 0.9648], ["Zr", 0.2842, 0.9494, 0.8226], ["O", 0.0209, 0.5285, 0.9603], ["O", 0.2365, 0.1036, 0.8005], ["O", 0.5651, 0.1152, 0.682], ["Hf", 0.8846, 0.0617, 0.7197], ["Hf", 0.646, 0.8517, 0.8771], ["O", 0.7422, 0.6741, 0.6868], ["Hf", 0.4614, 0.9177, 0.7703], ["Zr", 0.8828, 0.7447, 0.7181], ["Hf", 0.311, 0.8169, 0.8924], ["O", 0.6211, 0.8832, 0.7848], ["N", 0.0461, 0.6986, 0.6983], ["Hf", 0.6662, 0.0325, 0.936], ["N", 0.3344, 0.5086, 0.9108], ["Hf", 0.6534, 0.238, 0.7186], ["O", 0.325, 0.6502, 0.9606], ["N", 0.4963, 0.8463, 0.9085], ["Hf", 0.6632, 0.3326, 0.9002], ["Zr", 0.6514, 0.4932, 0.6583], ["O", 0.2625, 0.8132, 0.8537], ["Hf", 0.4901, 0.6797, 0.935], ["Zr", 0.8975, 0.3019, 0.7685], ["Zr", 0.3371, 0.3312, 0.9364], ["Zr", 0.141, 0.1963, 0.8232], ["Hf", 0.368, 0.1464, 0.7641], ["N", 0.7864, 0.1854, 0.8044], ["O", 0.1525, 0.6602, 0.9125], ["O", 0.0134, 0.342, 0.9097], ["O", 0.3201, 0.6545, 0.6392], ["O", 0.6518, 0.381, 0.8145], ["O", 0.1982, 0.8494, 0.6369], ["O", 0.1814, 0.3506, 0.9596], ["N", 0.7411, 0.9633, 0.6886], ["O", 0.4513, 0.5611, 0.7576], ["O", 0.1924, 0.3608, 0.7992], ["Hf", 0.1278, 0.1052, 0.6671], ["O", 0.4875, 0.5093, 0.9594], ["O", 0.6578, 0.8422, 0.9595], ["O", 0.4458, 0.0432, 0.7372], ["O", 0.2858, 0.7839, 0.7462], ["O", 0.8576, 0.3306, 0.6919], ["O", 0.4295, 0.1146, 0.8504], ["O", 0.8338, 0.1818, 0.6369], ["O", 0.9997, 0.1805, 0.8529], ["O", 0.6709, 0.8713, 0.6349], ["O", 0.1677, 0.3252, 0.6409], ["O", 0.5209, 0.6678, 0.8572], ["Zr", 0.6692, 0.731, 0.7671], ["O", 0.3175, 0.289, 0.7467], ["Hf", 0.7702, 0.0039, 0.8161], ["Hf", 0.1506, 0.4911, 0.9346], ["N", 0.461, 0.0673, 0.7951], ["O", 0.0056, 0.7265, 0.7527], ["O", 0.1767, 0.8497, 0.9598], ["O", 0.8033, 0.159, 0.9626], ["O", 0.5948, 0.1606, 0.9232], ["Hf", 0.3307, 0.4969, 0.6609], ["Hf", 0.6282, 0.2004, 0.8274], ["Hf", 0.3718, 0.0231, 0.6594], ["O", 0.8035, 0.6729, 0.6361], ["O", 0.3235, 0.8492, 0.6841], ["O", 0.3026, 0.3087, 0.8535], ["O", 0.6385, 0.9844, 0.8474], ["N", 0.4765, 0.342, 0.8989], ["N", 0.8557, 0.8882, 0.7462], ["Hf", 0.0021, 0.9019, 0.7786], ["O", 0.8729, 0.6337, 0.8514], ["N", 0.8078, 0.0075, 0.9085], ["Zr", 0.8127, 0.8496, 0.6604], ["O", 0.611, 0.3841, 0.6973], ["Zr", 0.0093, 0.5084, 0.716], ["Zr", 0.3555, 0.0203, 0.946], ["Zr", 0.8451, 0.8579, 0.9333], ["O", 0.0142, 0.5053, 0.6373], ["O", 0.8544, 0.6965, 0.96], ["O", 0.3072, 0.1472, 0.6392], ["O", 0.5543, 0.3008, 0.7487]]}, "structure_after_r2scan": {"lattice_angstrom": [[9.567, 5.524, 0.0], [-9.567, 5.524, 0.0], [0.0, 0.0, 46.944]], "sites_fractional": [["Ga", 0.0003, 0.5006, 0.5979], ["Ga", 0.1695, 0.8364, 0.5977], ["Ga", 0.9991, 0.9979, 0.599], ["Ga", 0.1692, 0.3317, 0.5983], ["Ga", 0.3342, 0.6661, 0.5984], ["Ga", 0.3325, 0.1672, 0.5992], ["Ga", 0.5011, 0.5007, 0.5984], ["Ga", 0.666, 0.8342, 0.5962], ["Ga", 0.5005, 0.9985, 0.5938], ["Ga", 0.6667, 0.3339, 0.5977], ["Ga", 0.8317, 0.6666, 0.5973], ["Ga", 0.8351, 0.1672, 0.5963], ["N", 0.1683, 0.6677, 0.5845], ["N", 0.334, 0.003, 0.5836], ["N", 0.1665, 0.1657, 0.5847], ["N", 0.3321, 0.4991, 0.5844], ["N", 0.4977, 0.8293, 0.583], ["N", 0.4979, 0.3315, 0.5842], ["N", 0.6657, 0.6677, 0.5833], ["N", 0.8349, 0.0012, 0.5834], ["N", 0.6693, 0.1686, 0.5834], ["N", 0.835, 0.5007, 0.5841], ["N", 0.0014, 0.8325, 0.5843], ["N", 0.0034, 0.3342, 0.5846], ["Ga", 0.1671, 0.667, 0.5429], ["Ga", 0.3326, 0.0009, 0.5422], ["Ga", 0.1668, 0.1665, 0.543], ["Ga", 0.3333, 0.4999, 0.5429], ["Ga", 0.4994, 0.8317, 0.5418], ["Ga", 0.4992, 0.3328, 0.5429], ["Ga", 0.6663, 0.6664, 0.5423], ["Ga", 0.834, 0.0001, 0.5423], ["Ga", 0.6676, 0.168, 0.542], ["Ga", 0.8337, 0.5004, 0.5426], ["Ga", 0.0001, 0.8332, 0.5428], ["Ga", 0.0012, 0.3339, 0.5427], ["N", 0.0, 0.5, 0.5287], ["N", 0.1667, 0.8333, 0.5287], ["N", 0.0, 0.0, 0.5287], ["N", 0.1667, 0.3333, 0.5287], ["N", 0.3333, 0.6667, 0.5287], ["N", 0.3333, 0.1667, 0.5287], ["N", 0.5, 0.5, 0.5287], ["N", 0.6667, 0.8333, 0.5287], ["N", 0.5, 0.0, 0.5287], ["N", 0.6667, 0.3333, 0.5287], ["N", 0.8333, 0.6667, 0.5287], ["N", 0.8333, 0.1667, 0.5287], ["Ga", 0.0, 0.5, 0.487], ["Ga", 0.1667, 0.8333, 0.487], ["Ga", 0.0, 0.0, 0.487], ["Ga", 0.1667, 0.3333, 0.487], ["Ga", 0.3333, 0.6667, 0.487], ["Ga", 0.3333, 0.1667, 0.487], ["Ga", 0.5, 0.5, 0.487], ["Ga", 0.6667, 0.8333, 0.487], ["Ga", 0.5, 0.0, 0.487], ["Ga", 0.6667, 0.3333, 0.487], ["Ga", 0.8333, 0.6667, 0.487], ["Ga", 0.8333, 0.1667, 0.487], ["N", 0.1667, 0.6667, 0.4734], ["N", 0.3333, 1.0, 0.4734], ["N", 0.1667, 0.1667, 0.4734], ["N", 0.3333, 0.5, 0.4734], ["N", 0.5, 0.8333, 0.4734], ["N", 0.5, 0.3333, 0.4734], ["N", 0.6667, 0.6667, 0.4734], ["N", 0.8333, 1.0, 0.4734], ["N", 0.6667, 0.1667, 0.4734], ["N", 0.8333, 0.5, 0.4734], ["N", 0.0, 0.8333, 0.4734], ["N", 1.0, 0.3333, 0.4734], ["Ga", 0.1667, 0.6667, 0.4317], ["Ga", 0.3333, 1.0, 0.4317], ["Ga", 0.1667, 0.1667, 0.4317], ["Ga", 0.3333, 0.5, 0.4317], ["Ga", 0.5, 0.8333, 0.4317], ["Ga", 0.5, 0.3333, 0.4317], ["Ga", 0.6667, 0.6667, 0.4317], ["Ga", 0.8333, 1.0, 0.4317], ["Ga", 0.6667, 0.1667, 0.4317], ["Ga", 0.8333, 0.5, 0.4317], ["Ga", 0.0, 0.8333, 0.4317], ["Ga", 1.0, 0.3333, 0.4317], ["N", 0.0, 0.5, 0.4181], ["N", 0.1667, 0.8333, 0.4181], ["N", 0.0, 0.0, 0.4181], ["N", 0.1667, 0.3333, 0.4181], ["N", 0.3333, 0.6667, 0.4181], ["N", 0.3333, 0.1667, 0.4181], ["N", 0.5, 0.5, 0.4181], ["N", 0.6667, 0.8333, 0.4181], ["N", 0.5, 0.0, 0.4181], ["N", 0.6667, 0.3333, 0.4181], ["N", 0.8333, 0.6667, 0.4181], ["N", 0.8333, 0.1667, 0.4181], ["Ga", 0.0, 0.5, 0.3764], ["Ga", 0.1667, 0.8333, 0.3764], ["Ga", 0.0, 0.0, 0.3764], ["Ga", 0.1667, 0.3333, 0.3764], ["Ga", 0.3333, 0.6667, 0.3764], ["Ga", 0.3333, 0.1667, 0.3764], ["Ga", 0.5, 0.5, 0.3764], ["Ga", 0.6667, 0.8333, 0.3764], ["Ga", 0.5, 0.0, 0.3764], ["Ga", 0.6667, 0.3333, 0.3764], ["Ga", 0.8333, 0.6667, 0.3764], ["Ga", 0.8333, 0.1667, 0.3764], ["N", 0.1667, 0.6667, 0.3627], ["N", 0.3333, 1.0, 0.3627], ["N", 0.1667, 0.1667, 0.3627], ["N", 0.3333, 0.5, 0.3627], ["N", 0.5, 0.8333, 0.3627], ["N", 0.5, 0.3333, 0.3627], ["N", 0.6667, 0.6667, 0.3627], ["N", 0.8333, 1.0, 0.3627], ["N", 0.6667, 0.1667, 0.3627], ["N", 0.8333, 0.5, 0.3627], ["N", 0.0, 0.8333, 0.3627], ["N", 1.0, 0.3333, 0.3627], ["H", 0.3333, 1.0, 0.341], ["H", 0.1667, 0.1667, 0.341], ["H", 0.3333, 0.5, 0.341], ["H", 0.5, 0.8333, 0.341], ["H", 0.6667, 0.6667, 0.341], ["H", 0.6667, 0.1667, 0.341], ["H", 0.8333, 0.5, 0.341], ["H", 0.0, 0.8333, 0.341], ["H", 1.0, 0.3333, 0.341], ["Ga", 0.0025, 0.5009, 0.9993], ["Ga", 0.1651, 0.8322, 0.9993], ["Ga", 0.9981, 0.9993, 0.9986], ["Ga", 0.1673, 0.3327, 0.9995], ["Ga", 0.3307, 0.6643, 0.9995], ["Ga", 0.3332, 0.1678, 0.0005], ["Ga", 0.4991, 0.5023, 0.9989], ["Ga", 0.6671, 0.8357, 0.9998], ["Ga", 0.5003, 0.9954, 0.0037], ["Ga", 0.6657, 0.3328, 0.0069], ["Ga", 0.8353, 0.6712, 0.999], ["Ga", 0.8341, 0.1662, 0.9997], ["N", 0.1667, 0.6675, 0.0137], ["N", 0.3328, 0.9996, 0.0141], ["N", 0.165, 0.1658, 0.0133], ["N", 0.3327, 0.4987, 0.0138], ["N", 0.4987, 0.8274, 0.0146], ["N", 0.5008, 0.3373, 0.0141], ["N", 0.6673, 0.6675, 0.0126], ["N", 0.8322, 0.9998, 0.014], ["N", 0.6666, 0.1668, 0.0149], ["N", 0.8345, 0.5017, 0.0128], ["N", 0.0011, 0.8341, 0.0136], ["N", 0.0005, 0.3338, 0.013], ["Ga", 0.1675, 0.6676, 0.055], ["Ga", 0.3321, 0.9994, 0.0554], ["Ga", 0.1654, 0.1663, 0.0549], ["Ga", 0.333, 0.4999, 0.055], ["Ga", 0.4997, 0.831, 0.0557], ["Ga", 0.4984, 0.3342, 0.056], ["Ga", 0.6667, 0.6669, 0.0546], ["Ga", 0.8334, 0.9996, 0.0551], ["Ga", 0.6673, 0.1656, 0.0565], ["Ga", 0.8357, 0.5026, 0.0555], ["Ga", 0.0007, 0.8342, 0.0549], ["Ga", 0.0006, 0.3335, 0.0548], ["N", 0.0, 0.5, 0.069], ["N", 0.1667, 0.8333, 0.069], ["N", 0.0, 0.0, 0.069], ["N", 0.1667, 0.3333, 0.069], ["N", 0.3333, 0.6667, 0.069], ["N", 0.3333, 0.1667, 0.069], ["N", 0.5, 0.5, 0.069], ["N", 0.6667, 0.8333, 0.069], ["N", 0.5, 0.0, 0.069], ["N", 0.6667, 0.3333, 0.069], ["N", 0.8333, 0.6667, 0.069], ["N", 0.8333, 0.1667, 0.069], ["Ga", 0.0, 0.5, 0.1106], ["Ga", 0.1667, 0.8333, 0.1106], ["Ga", 0.0, 0.0, 0.1106], ["Ga", 0.1667, 0.3333, 0.1106], ["Ga", 0.3333, 0.6667, 0.1106], ["Ga", 0.3333, 0.1667, 0.1106], ["Ga", 0.5, 0.5, 0.1106], ["Ga", 0.6667, 0.8333, 0.1106], ["Ga", 0.5, 0.0, 0.1106], ["Ga", 0.6667, 0.3333, 0.1106], ["Ga", 0.8333, 0.6667, 0.1106], ["Ga", 0.8333, 0.1667, 0.1106], ["N", 0.1667, 0.6667, 0.1243], ["N", 0.3333, 1.0, 0.1243], ["N", 0.1667, 0.1667, 0.1243], ["N", 0.3333, 0.5, 0.1243], ["N", 0.5, 0.8333, 0.1243], ["N", 0.5, 0.3333, 0.1243], ["N", 0.6667, 0.6667, 0.1243], ["N", 0.8333, 1.0, 0.1243], ["N", 0.6667, 0.1667, 0.1243], ["N", 0.8333, 0.5, 0.1243], ["N", 0.0, 0.8333, 0.1243], ["N", 1.0, 0.3333, 0.1243], ["Ga", 0.1667, 0.6667, 0.166], ["Ga", 0.3333, 1.0, 0.166], ["Ga", 0.1667, 0.1667, 0.166], ["Ga", 0.3333, 0.5, 0.166], ["Ga", 0.5, 0.8333, 0.166], ["Ga", 0.5, 0.3333, 0.166], ["Ga", 0.6667, 0.6667, 0.166], ["Ga", 0.8333, 1.0, 0.166], ["Ga", 0.6667, 0.1667, 0.166], ["Ga", 0.8333, 0.5, 0.166], ["Ga", 0.0, 0.8333, 0.166], ["Ga", 1.0, 0.3333, 0.166], ["N", 0.0, 0.5, 0.1796], ["N", 0.1667, 0.8333, 0.1796], ["N", 0.0, 0.0, 0.1796], ["N", 0.1667, 0.3333, 0.1796], ["N", 0.3333, 0.6667, 0.1796], ["N", 0.3333, 0.1667, 0.1796], ["N", 0.5, 0.5, 0.1796], ["N", 0.6667, 0.8333, 0.1796], ["N", 0.5, 0.0, 0.1796], ["N", 0.6667, 0.3333, 0.1796], ["N", 0.8333, 0.6667, 0.1796], ["N", 0.8333, 0.1667, 0.1796], ["Ga", 0.0, 0.5, 0.2213], ["Ga", 0.1667, 0.8333, 0.2213], ["Ga", 0.0, 0.0, 0.2213], ["Ga", 0.1667, 0.3333, 0.2213], ["Ga", 0.3333, 0.6667, 0.2213], ["Ga", 0.3333, 0.1667, 0.2213], ["Ga", 0.5, 0.5, 0.2213], ["Ga", 0.6667, 0.8333, 0.2213], ["Ga", 0.5, 0.0, 0.2213], ["Ga", 0.6667, 0.3333, 0.2213], ["Ga", 0.8333, 0.6667, 0.2213], ["Ga", 0.8333, 0.1667, 0.2213], ["N", 0.1667, 0.6667, 0.2349], ["N", 0.3333, 1.0, 0.2349], ["N", 0.1667, 0.1667, 0.2349], ["N", 0.3333, 0.5, 0.2349], ["N", 0.5, 0.8333, 0.2349], ["N", 0.5, 0.3333, 0.2349], ["N", 0.6667, 0.6667, 0.2349], ["N", 0.8333, 1.0, 0.2349], ["N", 0.6667, 0.1667, 0.2349], ["N", 0.8333, 0.5, 0.2349], ["N", 0.0, 0.8333, 0.2349], ["N", 1.0, 0.3333, 0.2349], ["H", 0.3333, 1.0, 0.2567], ["H", 0.1667, 0.1667, 0.2567], ["H", 0.3333, 0.5, 0.2567], ["H", 0.5, 0.8333, 0.2567], ["H", 0.6667, 0.6667, 0.2567], ["H", 0.6667, 0.1667, 0.2567], ["H", 0.8333, 0.5, 0.2567], ["H", 0.0, 0.8333, 0.2567], ["H", 1.0, 0.3333, 0.2567], ["N", 0.9925, 0.9857, 0.6386], ["O", 0.041, 0.1909, 0.6884], ["O", 0.6459, 0.6946, 0.9091], ["O", 0.7085, 0.5929, 0.74], ["O", 0.8182, 0.4816, 0.9174], ["O", 0.1761, 0.1708, 0.9069], ["Hf", 0.0002, 0.3279, 0.6631], ["O", 0.3028, 0.9772, 0.9038], ["N", 0.1158, 0.4895, 0.7543], ["O", 0.9697, 0.9822, 0.9607], ["Hf", 0.1321, 0.6602, 0.778], ["N", 0.806, 0.716, 0.7959], ["Hf", 0.9564, 0.816, 0.8632], ["O", 0.1833, 0.9749, 0.7493], ["O", 0.0297, 0.2194, 0.7503], ["Hf", 0.2335, 0.8686, 0.7185], ["Hf", 0.1693, 0.674, 0.6615], ["O", 0.5058, 0.9907, 0.6326], ["Hf", 0.9943, 0.1608, 0.8944], ["Hf", 0.2365, 0.394, 0.7595], ["Hf", 0.9745, 0.6518, 0.9319], ["O", 0.7107, 0.2726, 0.8654], ["O", 0.8158, 0.8686, 0.8539], ["O", 0.4214, 0.4638, 0.6955], ["O", 0.9668, 0.0221, 0.803], ["O", 0.6676, 0.3489, 0.6362], ["O", 0.8353, 0.3878, 0.7418], ["N", 0.1561, 0.5001, 0.6851], ["O", 0.7619, 0.1252, 0.739], ["Hf", 0.518, 0.4315, 0.7285], ["O", 0.9614, 0.4972, 0.7969], ["N", 0.9626, 0.8002, 0.906], ["N", 0.493, 0.4973, 0.6381], ["O", 0.3181, 0.7845, 0.7992], ["O", 0.9797, 0.9272, 0.6944], ["O", 0.1441, 0.9958, 0.853], ["Zr", 0.4309, 0.4767, 0.8762], ["Hf", 0.8306, 0.556, 0.8127], ["Hf", 0.3127, 0.1408, 0.8775], ["O", 0.2593, 0.0352, 0.6912], ["N", 0.356, 0.1791, 0.961], ["O", 0.0853, 0.7956, 0.8065], ["Hf", 0.6753, 0.0286, 0.6584], ["O", 0.4944, 0.9719, 0.965], ["Zr", 0.2883, 0.937, 0.8226], ["O", 0.018, 0.5182, 0.9604], ["O", 0.2341, 0.0854, 0.7997], ["O", 0.5722, 0.1067, 0.6824], ["Hf", 0.8932, 0.0531, 0.7203], ["Hf", 0.6435, 0.8408, 0.8765], ["O", 0.7519, 0.6666, 0.687], ["Hf", 0.4688, 0.9074, 0.7707], ["Zr", 0.8916, 0.7348, 0.7185], ["Hf", 0.3067, 0.8028, 0.8928], ["O", 0.6286, 0.8723, 0.7849], ["N", 0.0551, 0.6907, 0.6981], ["Hf", 0.6645, 0.0217, 0.9359], ["N", 0.3302, 0.4975, 0.9107], ["Hf", 0.6623, 0.2298, 0.7188], ["O", 0.3227, 0.6422, 0.9604], ["N", 0.4947, 0.8359, 0.9087], ["Hf", 0.6596, 0.32, 0.9005], ["Zr", 0.6486, 0.4859, 0.6591], ["O", 0.2649, 0.801, 0.8541], ["Hf", 0.4873, 0.6697, 0.9348], ["Zr", 0.9056, 0.2935, 0.7688], ["Zr", 0.3339, 0.3202, 0.9363], ["Zr", 0.1423, 0.1806, 0.8234], ["Hf", 0.3717, 0.1343, 0.7636], ["N", 0.789, 0.1742, 0.8044], ["O", 0.1454, 0.6459, 0.9123], ["O", 0.0118, 0.3305, 0.9093], ["O", 0.3261, 0.6511, 0.6387], ["O", 0.6607, 0.3719, 0.8141], ["O", 0.2036, 0.8438, 0.6368], ["O", 0.1778, 0.3405, 0.9597], ["N", 0.7507, 0.958, 0.6884], ["O", 0.4578, 0.548, 0.7576], ["O", 0.1972, 0.3454, 0.7994], ["Hf", 0.1321, 0.0923, 0.668], ["O", 0.4845, 0.4998, 0.9595], ["O", 0.6545, 0.833, 0.9596], ["O", 0.4493, 0.03, 0.7374], ["O", 0.2935, 0.7706, 0.7465], ["O", 0.8655, 0.3218, 0.6919], ["O", 0.4294, 0.1039, 0.8503], ["O", 0.8398, 0.1781, 0.6367], ["O", 0.9986, 0.1648, 0.8529], ["O", 0.6749, 0.8648, 0.6352], ["O", 0.1744, 0.3259, 0.6399], ["O", 0.5158, 0.6561, 0.8572], ["Zr", 0.6761, 0.7178, 0.7675], ["O", 0.3229, 0.2773, 0.7456], ["Hf", 0.774, 0.9943, 0.8162], ["Hf", 0.1465, 0.4792, 0.9343], ["N", 0.4647, 0.0571, 0.7951], ["O", 0.014, 0.7126, 0.7527], ["O", 0.1782, 0.8431, 0.9597], ["O", 0.8017, 0.152, 0.9623], ["O", 0.5878, 0.145, 0.9226], ["Hf", 0.3377, 0.495, 0.6611], ["Hf", 0.631, 0.1896, 0.8271], ["Hf", 0.3796, 0.0179, 0.6599], ["O", 0.803, 0.6647, 0.6358], ["O", 0.3316, 0.8418, 0.6836], ["O", 0.304, 0.2967, 0.8534], ["O", 0.6388, 0.9736, 0.8471], ["N", 0.4717, 0.3288, 0.8994], ["N", 0.8638, 0.877, 0.7465], ["Hf", 0.0096, 0.8914, 0.7792], ["O", 0.8783, 0.6223, 0.8517], ["N", 0.8049, 0.9949, 0.9084], ["Zr", 0.8172, 0.8411, 0.6607], ["O", 0.6202, 0.3746, 0.6975], ["Zr", 0.0184, 0.5005, 0.7163], ["Zr", 0.3569, 0.0126, 0.9454], ["Zr", 0.8418, 0.8466, 0.9329], ["O", 0.0197, 0.4999, 0.6373], ["O", 0.8515, 0.6856, 0.9599], ["O", 0.3107, 0.1398, 0.6393], ["O", 0.5596, 0.2883, 0.7486]]}, "definitions": "The barrier for holes is the channel's valence edge less the insulator's, and that for electrons is the insulator's conduction edge less the channel's. By our own rule, the glass's valence edge passes over one filled level for every 20 anions, which in oxides usually puts it 0.2 to 0.7 eV under the highest, and with nitrogen can put it further. Its conduction edge passes over up to as many empty levels that are spread over fewer than ten atoms.", "run_times": ["r²SCAN and HSE06 on the channel's crystal (4 atoms): 11 s on 16 vCPUs (Intel Xeon).", "melt, quench and vibrations of the glass with PET-MAD, 6 runs (104 atoms): 1,671 to 1,793 s each on 4 vCPUs (AMD EPYC).", "r²SCAN relaxation of the glass in the DFT code, 6 runs (104 atoms): 135 to 798 s each on 16 vCPUs (AMD EPYC, Intel Xeon).", "levels of the glass in the DFT code, once with HSE06 and twice with dielectric-dependent PBE0, 6 runs (104 atoms): 417 to 1,026 s each on 16 vCPUs (AMD EPYC, Intel Xeon).", "melt and quench of the insulator on the channel with PET-MAD, 10 runs (289 atoms): 794 to 3,330 s each on 16 vCPUs (AMD EPYC, Intel Xeon).", "r²SCAN relaxation of the stack in the DFT code, 10 runs (379 atoms): 607 to 1,836 s each on 16 vCPUs (AMD EPYC, Intel Xeon)."]}